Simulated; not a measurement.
{"formula": "LiBaAs", "space_group": "P-6m2", "property": "point defect", "of": {"defect": "C on As's site"}, "method": {"name": "r²SCAN+rVV10 supercell at one k-point, searched from several starting structures in PBEsol, corrected for its size, and set against HSE06's band edges", "program": "VASP 6.6.1, with our DFT code for the band edges and the permittivity, and pydefect 0.10.1 for the correction", "known_error": "Twenty-four acceptors' levels were 0.26 eV from measured ones on average, and mostly too deep; formation energies were 0.5 eV off for Schottky and Frenkel pairs, nearly all in halides, and a like calculation of neutral oxygen vacancies was 0.8 eV off."}, "notes": ["Charges from +3 to −1 were calculated, in a supercell of 48 atoms whose images lie 11.9 Å apart. There, at one mean-value k-point, away from Γ, VASP relaxed 24 defect structures with PBEsol, and then, with r²SCAN+rVV10, the best at each charge that the defect held. A relaxation stops, often at its first step in the second functional, once it is predicted to gain under 4 meV more in the first or 8 meV in the second, and that gain is counted. One that runs out of steps may have up to 50 meV left. The size correction (after Kumagai and Oba) uses a static permittivity of 14 to 31 by axis.", "The remaining notes are on the crystal's structure and ground state.", "A real form can lie above another if it is made at high pressure or temperature. DFT can also misrank two forms, as r²SCAN puts rutile above anatase, and hcp Co above bcc."], "caution": "The crystal's structure or ground state is in some doubt; see the notes after the results.", "values": {"host_band_gap_eV": 1.22, "stable_charges": [3, 2, 1, 0, -1], "transition_levels": [{"charges": "+3/+2", "above_valence_band_eV": 0.13, "below_conduction_band_eV": 1.09}, {"charges": "+2/+1", "above_valence_band_eV": 0.18, "below_conduction_band_eV": 1.04}, {"charges": "+1/0", "above_valence_band_eV": 0.4, "below_conduction_band_eV": 0.82}, {"charges": "0/-1", "above_valence_band_eV": 0.89, "below_conduction_band_eV": 0.34}], "formation_energy_with_fermi_level_at_valence_band_top_eV": {"+3": 2.19, "+2": 2.32, "+1": 2.5, "0": 2.9, "-1": 3.79}, "formation_energy_with_fermi_level_in_mid_gap_eV": 2.9, "growth_for_these_energies": {"favours_the_defect": "most", "chemical_potentials_from_elements_at_0_K_eV": {"C": -0.17, "As": -3.24}, "in_equilibrium_with": ["solid Li₄BaAs₂ from OQMD", "solid Ba₅As₃ from the Materials Project", "solid BaC₆ from the Materials Project"]}, "unpaired_electrons": {"+3": 2, "+2": null, "+1": 2, "0": 1, "-1": 0}, "capture_of_a_carrier": {"charge_before": -1, "captures": "hole", "zero_phonon_line_eV": 0.89, "relaxation_energy_eV": 0.32, "mean_phonon_energy_meV": 26, "huang_rhys_factor": 12.3, "classical_barrier_to_nonradiative_capture_eV": 0.24, "emission_peak_if_radiative_eV": 0.56, "emission_width_at_300_K_eV": 0.32}}, "structure": {"cell": {"a": 4.506, "c": 4.571}, "sites": [["Li", "1a", 0, 0, 0], ["Ba", "1d", "1/3", "2/3", 0.5], ["As", "1e", "2/3", "1/3", 0]], "relaxed_in": "r²SCAN+rVV10", "starting_structure": "a calculated one from the Materials Project"}, "ground_state": {"method": "r²SCAN+rVV10", "program": "our DFT code", "energy_above_hull_meV_per_atom": 44, "magnetic_order": "none"}, "notes_on_the_results": {"notes": ["Aligned by the mean electrostatic potential, HSE06's valence-band top lies 0.24 eV below r²SCAN+rVV10's, and its conduction-band bottom 0.09 eV above r²SCAN+rVV10's, whose gap is 0.89 eV with the supercell's settings. Unless it is said below, a deep level stays put while those edges move, so its depth changes by that edge's shift.", "At a charge of −1, it has 3 Li at 2.22 Å and 3 Ba at 3.01 Å, where As had 3 Li at 2.60 Å and 6 Ba at 3.46 Å (of which 3 Ba are now 3.87 to 3.90 Å away), and lies 0.5 Å off the site. At a charge of 0, with one unpaired electron and 71% of the atoms' spin on one C, it has 3 Li at 2.25 to 2.30 Å and 3 Ba at 2.99 to 3.30 Å, where As had 3 Li at 2.60 Å and 6 Ba at 3.46 Å (of which 3 Ba are now 3.73 to 4.00 Å away), and lies 0.5 Å off the site. At a charge of +1, with two unpaired electrons and 77% of the atoms' spin on one C, it has 3 Li at 2.29 to 2.45 Å and 4 Ba at 3.22 to 3.49 Å, where As had 3 Li at 2.60 Å and 6 Ba at 3.46 Å (of which 2 Ba are now 3.72 Å away). At a charge of +2, with one unpaired electron and 61% of the atoms' spin on one C, it has 1 As at 1.96 Å and 3 Ba at 2.68 to 3.09 Å, where As had 3 Li at 2.60 Å and 6 Ba at 3.46 Å (of which 3 Li are now 3.34 to 4.17 Å away and 3 Ba are now 5.73 to 5.99 Å away), and lies 2.8 Å off the site. At a charge of +3, with two unpaired electrons and 56% of the atoms' spin on one C, it has 1 As at 1.89 Å and 3 Ba at 2.80 to 2.87 Å, where As had 3 Li at 2.60 Å and 6 Ba at 3.46 Å (of which 3 Li are now 3.84 to 4.07 Å away and 3 Ba are now 5.85 to 5.94 Å away), and lies 2.8 Å off the site.", "At a charge of −1 the defect can capture a hole from the valence-band top, which frees 0.89 eV. The atoms then move, by 2.7 amu^½ Å in mass-weighted distance, and give 0.32 eV to phonons, so the emission peaks at 0.56 eV. Of that relaxation, 0.13 eV is the correction for the cell's size, mostly for the ions' polarisation beyond it. The motion and its forces are only those within the cell. By the forces that set off that motion, the phonons' mean energy is 26 meV, and so the Huang–Rhys factor is 12. That makes the band 0.22 eV wide at half its height in the cold, and 0.32 eV at 300 K. The two states' parabolas cross 0.24 eV up, which is the classical barrier to capture without light. Any error in HSE06's gap passes into these energies. Stiff modes rule the phonons' mean energy, so the Huang–Rhys factor is a lower bound. In our tests in GaN, this method's emission peaks were 0.15 to 0.9 eV too low.", "The spin isn't settled, since with three unpaired electrons the charge of +2 lies only about 0.09 eV higher than with one. That near the valence-band top, and at so high a charge, (+3/+2) and (+2/+1) may not lie in the gap at all, given the error of the correction for the cell's size.", "The level (+3/+2) lies inside r²SCAN's own valence band, and would leave the gap if it moved with that edge to HSE06's. The level (+2/+1) lies inside r²SCAN's own valence band, and would leave the gap if it moved with that edge to HSE06's. The charges +2 and +1 are stable by 0.11 eV at most, which is within this method's error, so they may not all be stable. Each charge's spin was chosen at a k-point that splits degenerate levels, and in PBEsol unless another came close there, so a higher one may be the true one. At a charge of +2 and +3 it has moved so far that it is really an interstitial beside a vacancy. Only the nearest neighbours are listed, so longer bonds may be left out.", "The remaining notes are on the crystal's structure and ground state.", "The crystal lies 44 meV per atom above another structure of this formula, one built by analogy with a form of LiBaP, in space group P6_3/mmc.", "At its size, the gap in r²SCAN+rVV10 is typically 20 to 40% too narrow, by our tests, and can be under half the real one."]}, "run_times": {"this_property": ["Our DFT code, r²SCAN single point, 2 runs (3 atoms): 7 s (5×5×5 k-mesh) and 7 s (8×8×8 k-mesh) on 4 vCPUs (AMD EPYC).", "Our DFT code, r²SCAN single point with band energies, 2 runs (3 atoms, 7×7×7 k-mesh): 7 s (bands at 3 k-points) and 11 s (bands at 133 k-points) on 4 vCPUs (AMD EPYC).", "Our DFT code, HSE06 single point with band energies (3 atoms, 6×6×6 k-mesh, bands at 1 k-point): 21 s on 16 vCPUs (AMD EPYC).", "Our DFT code, r²SCAN single point with band energies (3 atoms, 7×7×7 k-mesh, bands at 4 k-points): 8 s on 4 vCPUs (Intel Xeon).", "Our DFT code, r²SCAN DFPT Γ-point phonons, permittivity and Born charges with their ground state (3 atoms, 7×7×7 k-mesh, further k-points of its own for the field's response): 59 s on 4 vCPUs (Intel Xeon).", "pydefect, finite-size charge corrections, 27 runs: 1 to 3 s each on 4 vCPUs (AMD EPYC), summing to 57 s.", "Its runs, timed or not, include those on the perfect crystal, and any on an element, but not those behind its hull of competing phases."]}}